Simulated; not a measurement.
{"formula": "Cs2LiP", "space_group": "Cmcm", "property": "relaxed structure and formation energy", "method": {"name": "r²SCAN+rVV10", "program": "dft"}, "notes": ["A learned potential took the relaxation's first steps, and DFT finished it. No distortion of lower symmetry was looked for, except any that an order of spins or orbitals brings, so the crystal may be unstable against one.", "The hull is built from a list of measured and predicted phases of these elements, in the same method. Most of those were relaxed by a learned potential and then loosely by DFT, which in a few left the potential's cell as it was.", "The formation energy is relative to bcc Cs, bcc Li and black P (measured enthalpies usually start from red P or else from white P, which lies higher).", "Our list of phases has no other structure of this formula, so none was compared.", "The gap in r²SCAN+rVV10 is typically 20 to 30% too narrow, by our tests."], "values": {"formation_energy_eV_per_atom": -0.518, "energy_above_hull_meV_per_atom": 0, "cohesive_energy_eV_per_atom": 2.2, "band_gap_eV": 1.55, "gap_is_direct": true, "least_direct_gap_eV": 1.55, "density_g_per_cm3": 3.67, "volume_Å3_per_atom": 34.32, "magnetic_order": "none", "dimensions_of_bonding": 3, "is_polar": false, "nearest_neighbours_Å": {"Li–P": 2.39, "Cs–Cs": 3.69}, "neighbours": {"Cs": "7 Cs at 3.69 to 4.32 Å, 4 Li (2 at 3.71 and 2 at 4.15 Å) and 4 P (1 at 3.73, 1 at 3.74 and 2 at 3.81 Å)", "Li": "2 P at 2.39 Å (180° apart), 2 Li at 3.18 Å and 8 Cs (4 at 3.71 and 4 at 4.15 Å)", "P": "2 Li at 2.39 Å (83° apart) and 8 Cs (2 at 3.73, 2 at 3.74 and 4 at 3.81 Å)"}, "lowest_mixture_of_other_formulas": [{"formula": "Cs3P", "space_group": "P6_3cm", "share_of_atoms": 0.5, "formation_energy_eV_per_atom": -0.35, "structure_is_by_analogy": true}, {"formula": "CsLi2P", "space_group": "Pmmn", "share_of_atoms": 0.5, "formation_energy_eV_per_atom": -0.664, "structure_is_from": "Alexandria"}], "energy_above_that_mixture_meV_per_atom": -10}, "structure": {"cell": {"a": 11.03, "b": 7.836, "c": 6.354}, "sites": [["Cs", "8g", 0.1671, 0.3578, 0.25], ["Li", "4a", 0, 0, 0], ["P", "4c", 0, 0.7726, 0.25]], "relaxed_in": "r²SCAN+rVV10", "before_relaxation": {"source": "a calculated one from the Alexandria database", "space_group": "Cmcm", "cell": {"a": 11.137, "b": 8.093, "c": 6.456}, "sites": [["Cs", "8g", 0.1674, 0.3574, 0.25], ["Li", "4a", 0, 0, 0], ["P", "4c", 0, 0.7759, 0.25]]}}, "notes_on_the_results": {"notes": ["The relaxed crystal is itself among the listed phases, one from Alexandria.", "No moments survive from a start with parallel spins.", "The band gap is direct, at Γ."], "on_the_method": {"known_error": "On compounds with a large volume per atom in our tests, it missed measured formation enthalpies by 0.06 eV per atom and volumes by 1.7% on average. Its competing phases and elements may have used any of our builds. Put on one zero, their energies agreed within 0.13 meV per atom in nine of ten, but about one magnetic run in fifty ended in another state."}}, "run_times": {"relaxation_and_ground_state": ["The learned potential PET-MAD, first guess at the structure, which DFT may not use (8 atoms): 10 s on 4 vCPUs (Intel Xeon).", "r²SCAN+rVV10 single point, 2 runs (8 atoms): 10 s (144 k-points) and 16 s (36 k-points, spin-polarised) on 4 vCPUs (Intel Xeon).", "r²SCAN+rVV10 relaxation (8 atoms, 36 k-points, 7 steps): 16 s on 4 vCPUs (Intel Xeon).", "r²SCAN+rVV10 single point with band energies, 2 runs (8 atoms, 36 k-points): 8 s (bands at 4 k-points) and 16 s (bands at 53 k-points) on 4 vCPUs (Intel Xeon).", "Together these used 5.1 vCPU-minutes."]}}